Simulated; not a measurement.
{"formula": "KNaPaI6", "space_group": "P-31c", "property": "orbital make-up of the electronic states", "method": {"name": "r²SCAN+rVV10, with Löwdin's projections of the states", "program": "our DFT code", "known_error": "In our tests on 61 crystals, our DFT code and VASP agreed within 0.05 eV on a centre and 1 point on a share nine times in ten, but another choice of orbitals often changes a share by 10 to 60% of itself, and typically moves a centre by 0.1 eV, or by 0.3 for an early metal's d and 0.7 for a metal's p."}, "notes": ["Our DFT code projects the states on free atoms' orbitals, made orthogonal by Löwdin's method, and our own script averages over energy, so counts and shares are approximate.", "A shell's centre is the mean energy of the middle 80% of its filled states, over all its element's atoms, and its marks are the means around their 10% and 90% points. Its count includes its share of the bonds, so a formally empty shell has one too.", "Energies are from the valence-band top, and states are counted down to −12 eV, or −17 for K 3p, Pa 6d and I 5p. A shell may have gaps between its marks, so its centre is a mean and needn't be a level. Weight in a distant band can pull a mark far out, and the centre too.", "In reality the 5f states of Pa are much changed by spin–orbit coupling and by correlation, which are left out, so their figures are only a rough guide.", "The shares of the highest filled and the lowest empty state are means over any states that are degenerate with them. Those within 0.3 eV can differ, since a flatter band nearby can outweigh that state.", "The rest of the states lies in shells that aren't named, such as most elements' outer s, or in no orbital, as between the atoms. Most metals' empty p shells aren't projected on, so their neighbours' counts and shares take in part of that weight.", "The d shell of Pa is wide enough to take in part of the neighbours' states, so its weight in the filled states can be too high.", "These states are calculated without spin–orbit coupling, which would split I 5p.", "The remaining notes are on the crystal's structure and ground state.", "Few compounds of Pa have been made, so a missing competing phase is likelier than usual.", "A partly filled 5f shell has several states in r²SCAN, and a calculation can end in one that is up to 0.1 eV per atom above the lowest, with another gap and another ranking of the magnetic orders.", "r²SCAN puts the filled 5f levels of protactinium too high and the empty ones too low, so the real gap may be much wider than r²SCAN's, as it was by 1.5 to 2 eV in our tests of three dioxides.", "With spin–orbit coupling a gap in r²SCAN+rVV10 is usually too narrow, so it needn't be nearer the real one than the gap without.", "r²SCAN+rVV10 can choose the wrong magnetic order, or give one to a crystal that really has none."], "caution": "The crystal's structure or ground state is in some doubt; see the notes after the results.", "structure": {"cell": {"a": 7.954, "c": 14.644}, "sites": [["K", "2b", 0, 0, 0], ["Na", "2c", "1/3", "2/3", 0.25], ["Pa", "2d", "2/3", "1/3", 0.25], ["I", "12i", 0.0127, 0.3682, 0.6289]], "relaxed_in": "r²SCAN+rVV10", "starting_structure": "a calculated one from the Alexandria database"}, "values": {"filled_shells": {"K 3p": {"electrons_per_atom": 6.0, "centre_eV": -14.07, "lower_mark_eV": -14.1, "upper_mark_eV": -14.0}, "Pa 6d": {"electrons_per_atom": 2.4, "centre_eV": null, "lower_mark_eV": null, "upper_mark_eV": -2.5}, "Pa 5f": {"electrons_per_atom": 1.8, "centre_eV": -0.92, "lower_mark_eV": -2.4, "upper_mark_eV": 0.0}, "I 5p": {"electrons_per_atom": 5.3, "centre_eV": -2.52, "lower_mark_eV": -3.6, "upper_mark_eV": -1.7}}, "shares_within_0.3_eV_of_the_valence_band_top_percent": {"Pa 5f": 99}, "shares_within_0.3_eV_of_the_conduction_band_bottom_percent": {"Pa 5f": 86, "I 5p": 11, "the rest": 2}, "shares_of_the_highest_filled_state_percent": {"Pa 5f": 100}, "shares_of_the_lowest_empty_state_percent": {"Pa 5f": 89, "I 5p": 8, "the rest": 3}, "other_spins_edge_below_the_valence_band_top_eV": 1.55, "other_spins_edge_above_the_conduction_band_bottom_eV": 0.5, "top_and_bottom_have_opposite_spins": false}, "ground_state": {"method": "r²SCAN+rVV10", "program": "our DFT code", "energy_above_hull_meV_per_atom": 25, "magnetic_order": "ferromagnetic", "kind_of_order_is_decided_in_this_method": false}, "notes_on_the_results": {"notes": ["Part of Pa 6d lies far down, among the s bands, which pull its lower mark down to −12.7 eV, and can pull its centre too, which comes out at −4.26 eV, so neither is given as a value.", "The highest energy at which K 3p holds most of the states is −14.04 eV, and the next band begins 0.95 eV above that.", "The remaining notes are on the crystal's structure and ground state.", "The ground state's moments on protactinium are the spins alone, without the orbital moments that spin–orbit coupling brings. The real moments on protactinium, and their order, may be quite different, or they may vanish.", "The magnetic order is undecided, since the lowest states are too close to rank with confidence. The spins lie 8.0 Å or more apart and hardly couple, so they would be paramagnetic at all but the lowest temperatures.", "The ground state's band edges weren't searched for again with spin–orbit coupling, so its gap with that may be too wide."]}, "run_times": {"this_property": ["Our DFT code, r²SCAN+rVV10 single point with density of states (18 atoms, 48 k-points, 256-point k-mesh for the density of states, spin-polarised): 2.5 min on 16 vCPUs (Intel Xeon)."]}}